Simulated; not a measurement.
{"formula": "SrNb2O6", "space_group": "P6_3/mcm", "property": "elastic stiffness", "method": {"name": "r²SCAN, from the stresses under small strains with the atoms relaxed, at 0 K", "program": "dft", "known_error": "In our tests of r²SCAN on semiconductors and insulators without moments, the bulk modulus was typically 6% from the measured one (167 crystals), and the shear modulus 4%, mostly too high (57)."}, "notes": ["The remaining notes are on the crystal's structure and ground state.", "In a wide-gap oxide of Ti, V, Nb, Ta, Mo or W, the gap in r²SCAN is typically 0 to 15% below the measured edge of absorption, by our tests."], "caution": "Some of these results are doubtful; see the notes after them.", "structure": {"cell": {"a": 5.301, "c": 10.715}, "sites": [["Sr", "2a", 0, 0, 0.25], ["Nb", "4d", "1/3", "2/3", 0], ["O", "12k", 0.3802, 0, 0.1023]], "relaxed_in": "r²SCAN", "starting_structure": "a calculated one from the Open Quantum Materials Database"}, "values": {"bulk_modulus_GPa": null, "shear_modulus_GPa": null, "young_modulus_GPa": null, "poisson_ratio": null, "elastically_stable": null, "elastic_constants_GPa": null, "density_g_per_cm3": 4.71}, "measured": ["Measured on SrNb2O6 (monoclinic, P21/c): density 5.11 g/cm³ (298 K)."], "ground_state": {"method": "r²SCAN", "program": "dft", "energy_above_hull_meV_per_atom": 39, "magnetic_order": "none"}, "notes_on_the_results": {"notes": ["A strain of about 1% moves atoms by up to 0.21 Å, and that cell ends about 7 meV per atom below the relaxed crystal. So the crystal is unstable, or only a small barrier keeps it from a lower structure, and there are no reliable elastic constants. Atoms of the site Nb move furthest, one of them roughly along c, under the strain ε₁ = +0.2%, ε₂ = +0.8%, ε₄ = +0.7%, ε₅ = −1.3%, ε₆ = +0.9% (x along a and y in the plane of a and b).", "A linear fit to the stresses all the same gives, in GPa, C₁₁ = 207, C₁₂ = 130, C₁₃ = 49.7, C₃₃ = 112, C₄₄ = 25.4 (atoms relaxed under strains of about 1%, x along a and y in the plane of a and b). Hill's mean of those gives a bulk modulus of 100 GPa and a shear modulus of 35.4 GPa. These numbers may be far off, and don't count as results.", "That fit includes the lower structure's stress, so its numbers aren't this crystal's.", "The remaining notes are on the crystal's structure and ground state.", "The crystal lies 39 meV per atom above another structure of this formula, a measured one (COD 1530911) in space group P2_1/c."]}, "run_times": {"this_property": ["r²SCAN relaxation in a fixed cell for the elastic constants, 4 runs (18 atoms, 108 k-points): from 10 s (4 steps) to 25 s (9 steps) on 16 vCPUs (AMD EPYC), summing to 69 s."]}}